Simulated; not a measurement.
{"material": "amorphous SiO₂/largely crystalline HfO₂ with an oxide layer of C, at 10.9×10¹⁴ cations/cm²", "family": "thinner and thicker dipole layers between amorphous silica and largely crystalline hafnia", "design": {"dopant": "C", "codopant": null, "share": 50, "cations": 12}, "added_cations_1e14_per_cm2": {"C": 10.88}, "method": "Learned potentials made this structure. NEP89 quenched the two films, and PET-MAD relaxed them, and then, with every mass set to 25 u, melted the middle of the stack at 5000 K, held it at 3200 K for 4.5 ps, cooled it to 1400 K in 9 ps and then to 100 K, and relaxed it. r²SCAN at 500 eV (PAW, Γ point, dipole correction) then relaxed it for up to 12 steps, towards 0.12 eV/Å. Atoms tagged 0 stayed where the potentials put them, and those tagged 2 moved as one body. The undoped stacks' and crystalline oxides' values were calculated beforehand in the DFT code, with the same PAW files. A threshold shift is the vacuum step of a blank, which is the same stack with a layer of HfO₂, less this stack's. In trials with C alone, at eight cations a cell, no chain of bonds joined the silica to the hafnia in 12 of 16 cells. The shift of such a cell is that of two separate faces with the oxide between them, and not of a bonded gate stack. About half of the carbon was free CO₂. The blank's layer has as many cations as this one. What HSE06 adds to the blank is taken from a blank with eight. No cell was tested for whether bonds still join the silica to the hafnia.", "check_against_measurements": "At this dose the method failed its check. With La, Al and Y, mean shifts from the blank were 0.37 V off, where predicting no shift gives 0.29, though the three came out in the measured order. From the stack with no layer, which wasn't the check's zero, they were 0.20 V off. The measured values were interpolated or scaled from other doses, and the other elements and quantities are unchecked at this one. No measured shift was compared for C.", "limits": "There is no silicon channel, gate metal or fixed charge, and the layer was put at the interface by hand. The potentials have no explicit long-range electrostatics. PET-MAD's energies favour large dipoles more than r²SCAN's do, so it probably exaggerates differences between layers. The slab's free faces can set its gap. The melt's height is fixed by an assumed volume for each oxide, which the added thickness mostly repeats.", "note": "This is one small glass. Its step scatters from glass to glass by 0.6 to 1.2 V, depending on the layer, so only the mean of many is a prediction. A state's shares are as the DFT code divides it among the atoms, and another division would give other shares.", "zero_of_the_shifts": "The blank only adds HfO₂ to HfO₂, which should shift nothing, yet its vacuum step lies 0.41 ± 0.05 V from that of the stack with no layer, for an unknown cause. So the zero of these shifts is unsure by about that much, and those from the blank were mostly more negative than the measured ones.", "r2SCAN": {"vacuum_step_hafnia_less_silica_eV": -0.921, "slab_gap_eV": 2.206, "highest_filled_state_shares": {"Si": 0.0, "O": 0.95, "Hf": 0.05, "C": 0.0}, "lowest_empty_state_shares": {"Si": 0.0, "O": 0.39, "Hf": 0.6, "C": 0.0}, "threshold_shift_V": -0.802, "largest_force_left_eV_per_angstrom": 0.538, "dopants": {"C": {"effective_coordination_number": 1.91, "oxygen_bond_angstrom": 1.167, "share_of_its_oxygens_on_Si": 0.0, "share_of_its_oxygens_on_Hf": 0.22}}, "Si_O_Si_bridges": 48, "oxygens_on_one_Si": 0, "O_O_bonds": 2}, "structure_from_the_learned_potentials": {"cell_angstrom": [10.5, 10.5, 32.0], "elements": "Si Si O O Si O O Si O Si Si Si O O O O Si Si O O O O Si O O O O O Si O Si O O O O O Si O Si O Si O O O O O O O O O Si O Si Si Si Si O Si O O O O O Si Si O O O O O O Si O O O O O O Hf O O O O O Hf O O Hf O Hf O O Hf O O O Hf Hf O Hf Hf O O Hf O O O O Hf Hf O Hf Hf Hf O O O O Hf O O O O O O O Hf O Hf Hf O O Hf O O O O Hf Hf Hf O Hf O O O O O C C O C C O O O C O O O O O O O O C O O O C C C C O C O O O O C O", "tags": "100111101110010111010010101001011010100111000111111010001110000100111010112212212112222221111121121222211212222121211112221111112122212121211122111111111111111111111111111111111111", "positions_angstrom": [[7.16, 4.121, 12.001], [10.06, 7.42, 6.187], [2.42, 7.739, 7.326], [3.64, 8.164, 9.672], [10.243, 0.793, 12.357], [0.6, 3.445, 9.319], [6.116, 5.873, 9.791], [6.4, 3.985, 6.733], [5.404, 10.319, 10.386], [2.349, 1.407, 11.852], [7.483, 1.211, 12.423], [7.18, 6.887, 5.881], [9.618, 8.591, 7.239], [3.859, 1.055, 12.256], [2.889, 2.609, 8.25], [0.672, 9.152, 9.468], [0.6, 3.343, 10.931], [7.408, 4.93, 9.386], [6.654, 5.325, 5.791], [0.133, 4.795, 11.437], [2.307, 5.9, 5.53], [6.117, 7.909, 5.15], [4.931, 5.332, 10.81], [0.992, 3.598, 6.724], [4.149, 4.246, 9.897], [8.722, 7.001, 5.321], [9.928, 7.335, 11.259], [6.251, 1.048, 8.297], [8.091, 9.01, 7.604], [5.642, 4.681, 12.125], [3.432, 8.661, 8.176], [2.009, 0.615, 10.472], [1.252, 0.928, 12.986], [0.709, 1.144, 8.171], [7.36, 3.692, 10.442], [4.889, 4.062, 7.303], [9.406, 5.816, 11.175], [2.571, 5.163, 8.004], [4.986, 8.916, 5.775], [1.848, 8.128, 11.612], [1.489, 0.013, 9.058], [10.196, 9.825, 11.713], [0.806, 8.001, 5.283], [0.138, 6.085, 6.948], [6.625, 2.439, 6.152], [6.232, 0.253, 12.862], [7.607, 1.018, 10.799], [8.245, 5.334, 12.251], [10.125, 2.103, 11.369], [8.783, 5.725, 9.673], [3.408, 7.919, 11.243], [2.778, 10.134, 8.168], [0.412, 8.588, 10.992], [1.266, 2.675, 8.058], [3.678, 4.028, 8.37], [6.469, 0.862, 6.673], [3.919, 6.408, 11.448], [4.936, 10.375, 11.942], [7.268, 2.767, 12.862], [7.447, 4.266, 7.933], [7.717, 10.283, 6.616], [4.834, 8.659, 7.381], [3.55, 8.438, 5.089], [6.773, 0.248, 9.627], [1.484, 5.181, 6.778], [7.299, 7.582, 7.366], [2.067, 2.982, 11.559], [7.733, 9.528, 9.103], [8.854, 0.806, 13.206], [5.354, 0.035, 5.748], [5.578, 6.122, 21.268], [2.321, 7.546, 5.711], [0.132, 9.625, 21.19], [10.454, 5.201, 17.165], [3.668, 4.364, 26.86], [6.113, 7.858, 26.908], [0.176, 2.57, 21.317], [6.433, 6.106, 25.096], [7.55, 0.859, 25.376], [1.486, 1.338, 19.402], [3.712, 6.103, 24.9], [0.501, 7.963, 14.565], [10.405, 7.797, 22.962], [8.967, 9.606, 24.899], [7.55, 4.358, 25.382], [8.921, 7.859, 26.857], [3.667, 0.859, 26.851], [2.302, 7.856, 25.378], [6.108, 0.854, 26.901], [1.512, 4.133, 21.413], [7.849, 0.877, 23.259], [7.886, 2.612, 21.354], [9.249, 9.632, 22.735], [10.129, 6.66, 20.581], [8.915, 0.861, 26.852], [5.069, 7.901, 22.945], [1.367, 7.974, 21.531], [10.215, 6.106, 26.485], [3.785, 3.587, 14.847], [2.302, 4.358, 25.382], [4.966, 9.604, 26.479], [6.432, 2.609, 25.094], [1.187, 9.607, 25.098], [6.558, 4.282, 21.616], [2.712, 2.527, 21.362], [6.112, 4.354, 26.911], [7.85, 4.421, 23.249], [8.96, 2.612, 24.9], [4.964, 6.105, 26.487], [2.298, 0.858, 25.38], [3.711, 2.614, 24.901], [9.278, 6.093, 22.913], [7.553, 7.856, 25.381], [4.035, 2.601, 22.836], [1.182, 6.106, 25.091], [10.353, 0.834, 23.022], [2.627, 9.57, 21.252], [7.806, 7.748, 23.048], [9.285, 2.615, 22.772], [8.919, 4.364, 26.857], [3.714, 9.604, 24.895], [1.181, 2.607, 25.09], [5.147, 0.864, 23.09], [2.569, 7.868, 23.21], [2.633, 4.344, 23.193], [10.452, 4.521, 22.775], [1.327, 0.851, 21.506], [6.868, 0.949, 19.219], [10.214, 9.606, 26.487], [3.965, 6.121, 22.737], [0.863, 7.854, 26.907], [0.858, 0.858, 26.909], [4.964, 2.607, 26.486], [4.114, 9.631, 18.191], [0.862, 4.354, 26.908], [5.127, 4.386, 23.045], [3.671, 7.857, 26.85], [3.962, 9.656, 22.779], [10.212, 2.607, 26.484], [6.478, 8.043, 21.456], [2.577, 0.818, 23.223], [6.596, 0.912, 21.64], [6.438, 9.605, 25.088], [8.961, 6.109, 24.899], [1.266, 5.794, 14.265], [5.414, 2.624, 21.261], [5.36, 9.72, 21.2], [4.805, 8.83, 18.639], [5.382, 4.626, 18.628], [2.396, 6.12, 21.279], [9.347, 2.976, 15.29], [9.875, 4.627, 17.99], [1.5, 8.086, 19.06], [1.614, 3.742, 19.355], [2.808, 0.071, 15.554], [7.753, 0.547, 18.564], [0.68, 0.793, 16.122], [1.953, 2.475, 18.797], [5.51, 8.01, 19.079], [5.42, 8.927, 15.255], [7.024, 6.361, 16.645], [5.975, 0.546, 16.017], [4.271, 8.922, 12.19], [8.128, 7.453, 19.832], [3.939, 4.728, 14.98], [6.36, 4.352, 19.208], [7.832, 9.719, 21.316], [4.424, 4.89, 18.057], [5.688, 9.996, 15.614], [0.889, 6.879, 14.413], [8.853, 6.624, 20.396], [1.314, 8.376, 17.982], [8.541, 2.797, 16.108], [1.744, 0.437, 15.828], [9.259, 4.085, 18.809], [8.279, 5.633, 21.088], [8.606, 0.132, 17.921], [4.114, 5.864, 15.143], [7.096, 5.882, 15.627], [10.154, 3.18, 14.487]]}, "structure_after_r2SCAN": {"cell_angstrom": [10.5, 10.5, 32.0], "elements": "Si Si O O Si O O Si O Si Si Si O O O O Si Si O O O O Si O O O O O Si O Si O O O O O Si O Si O Si O O O O O O O O O Si O Si Si Si Si O Si O O O O O Si Si O O O O O O Si O O O O O O Hf O O O O O Hf O O Hf O Hf O O Hf O O O Hf Hf O Hf Hf O O Hf O O O O Hf Hf O Hf Hf Hf O O O O Hf O O O O O O O Hf O Hf Hf O O Hf O O O O Hf Hf Hf O Hf O O O O O C C O C C O O O C O O O O O O O O C O O O C C C C O C O O O O C O", "tags": "100111101110010111010010101001011010100111000111111010001110000100111010112212212112222221111121121222211212222121211112221111112122212121211122111111111111111111111111111111111111", "positions_angstrom": [[7.168, 4.138, 12.007], [10.06, 7.42, 6.187], [2.42, 7.739, 7.326], [3.644, 8.174, 9.673], [10.268, 0.819, 12.36], [0.599, 3.455, 9.309], [6.123, 5.877, 9.779], [6.4, 3.985, 6.733], [5.417, 10.329, 10.391], [2.368, 1.433, 11.843], [7.499, 1.219, 12.42], [7.18, 6.887, 5.881], [9.618, 8.591, 7.239], [3.881, 1.081, 12.241], [2.889, 2.609, 8.25], [0.674, 9.166, 9.468], [0.609, 3.363, 10.92], [7.421, 4.94, 9.384], [6.654, 5.325, 5.791], [0.152, 4.822, 11.417], [2.307, 5.9, 5.53], [6.117, 7.909, 5.15], [4.937, 5.341, 10.798], [0.992, 3.598, 6.724], [4.152, 4.253, 9.892], [8.722, 7.001, 5.321], [9.924, 7.363, 11.26], [6.251, 1.048, 8.297], [8.091, 9.01, 7.604], [5.647, 4.686, 12.104], [3.432, 8.661, 8.176], [2.029, 0.623, 10.47], [1.276, 0.964, 12.981], [0.709, 1.144, 8.171], [7.383, 3.711, 10.446], [4.889, 4.062, 7.303], [9.42, 5.838, 11.168], [2.571, 5.163, 8.004], [4.986, 8.916, 5.775], [1.854, 8.139, 11.612], [1.497, 0.023, 9.062], [10.225, 9.846, 11.72], [0.806, 8.001, 5.283], [0.138, 6.085, 6.948], [6.625, 2.439, 6.152], [6.251, 0.258, 12.864], [7.622, 1.025, 10.793], [8.257, 5.352, 12.238], [10.139, 2.123, 11.364], [8.794, 5.74, 9.666], [3.416, 7.933, 11.247], [2.778, 10.134, 8.168], [0.422, 8.606, 10.99], [1.266, 2.675, 8.058], [3.678, 4.028, 8.37], [6.469, 0.862, 6.673], [3.931, 6.422, 11.442], [4.95, 10.391, 11.945], [7.271, 2.772, 12.849], [7.447, 4.266, 7.933], [7.717, 10.283, 6.616], [4.834, 8.659, 7.381], [3.55, 8.438, 5.089], [6.781, 0.254, 9.629], [1.484, 5.181, 6.778], [7.299, 7.582, 7.366], [2.082, 3.0, 11.521], [7.736, 9.53, 9.102], [8.875, 0.827, 13.198], [5.354, 0.035, 5.748], [5.735, 5.912, 21.386], [2.321, 7.546, 5.711], [0.299, 9.392, 21.312], [10.986, 4.708, 17.071], [3.847, 4.156, 26.99], [6.292, 7.65, 27.038], [0.342, 2.379, 21.452], [6.612, 5.898, 25.226], [7.728, 0.65, 25.506], [1.552, 1.112, 19.53], [3.891, 5.895, 25.03], [0.389, 8.909, 14.676], [10.573, 7.581, 23.102], [9.145, 9.398, 25.029], [7.729, 4.149, 25.512], [9.099, 7.65, 26.987], [3.846, 0.651, 26.981], [2.48, 7.647, 25.508], [6.287, 0.645, 27.031], [1.677, 3.918, 21.476], [8.015, 0.672, 23.398], [8.056, 2.402, 21.483], [9.431, 9.427, 22.855], [10.274, 6.467, 20.693], [9.093, 0.652, 26.982], [5.231, 7.691, 23.076], [1.534, 7.759, 21.676], [10.393, 5.898, 26.615], [2.885, 3.464, 14.446], [2.48, 4.149, 25.512], [5.145, 9.396, 26.61], [6.61, 2.4, 25.224], [1.365, 9.398, 25.228], [6.714, 4.071, 21.75], [2.882, 2.318, 21.493], [6.291, 4.145, 27.042], [8.008, 4.218, 23.381], [9.139, 2.403, 25.03], [5.142, 5.896, 26.618], [2.477, 0.65, 25.51], [3.89, 2.406, 25.031], [9.444, 5.878, 23.036], [7.732, 7.648, 25.511], [4.187, 2.394, 22.961], [1.361, 5.897, 25.221], [10.509, 0.626, 23.113], [2.798, 9.331, 21.371], [7.965, 7.53, 23.178], [9.465, 2.419, 22.891], [9.097, 4.156, 26.988], [3.893, 9.396, 25.025], [1.36, 2.398, 25.22], [5.317, 0.654, 23.233], [2.735, 7.667, 23.352], [2.811, 4.146, 23.323], [10.612, 4.326, 22.908], [1.497, 0.645, 21.548], [7.094, 0.709, 19.341], [10.392, 9.397, 26.617], [4.121, 5.903, 22.861], [1.042, 7.646, 27.038], [1.036, 0.65, 27.039], [5.142, 2.398, 26.616], [4.38, 9.722, 18.482], [1.04, 4.146, 27.038], [5.297, 4.184, 23.177], [3.849, 7.649, 26.98], [4.119, 9.456, 22.905], [10.391, 2.399, 26.614], [6.638, 7.832, 21.604], [2.749, 0.604, 23.342], [6.76, 0.706, 21.794], [6.616, 9.397, 25.218], [9.139, 5.9, 25.029], [0.687, 6.607, 14.452], [5.582, 2.414, 21.403], [5.528, 9.515, 21.336], [4.977, 8.808, 18.851], [5.601, 4.458, 18.679], [2.567, 5.933, 21.409], [9.414, 3.212, 15.018], [10.278, 4.352, 17.92], [1.686, 7.908, 19.066], [1.77, 3.564, 19.5], [2.981, 0.803, 16.127], [8.081, 0.4, 18.784], [0.777, 1.53, 16.24], [2.194, 2.249, 18.964], [5.59, 7.865, 19.179], [5.44, 9.239, 15.578], [6.982, 5.802, 16.084], [6.306, 0.83, 16.108], [4.272, 8.943, 12.194], [8.248, 7.226, 19.98], [3.309, 4.535, 14.628], [6.514, 4.106, 19.322], [8.0, 9.513, 21.453], [4.724, 4.796, 18.015], [5.863, 10.291, 15.831], [0.544, 7.759, 14.565], [8.998, 6.396, 20.519], [1.491, 8.183, 17.987], [8.662, 3.0, 15.877], [1.882, 1.174, 16.189], [9.504, 4.04, 18.727], [8.454, 5.38, 21.195], [9.028, 0.087, 18.213], [3.738, 5.601, 14.82], [6.862, 5.328, 15.066], [10.154, 3.445, 14.156]]}, "run_times": ["melt and quench of 2 cells with the learned potential PET-MAD, 64 runs (180 atoms): 2,877 to 6,051 s each on 4 vCPUs (AMD EPYC, Intel Xeon).", "r²SCAN relaxation, 117 runs (180 atoms): 285 to 1,718 s each on 16 vCPUs (AMD EPYC, Intel Xeon).", "HSE06 single point, 3 runs (180 atoms): 545 to 676 s each on 16 vCPUs (AMD EPYC).", "r²SCAN relaxation, 4 runs (180 atoms): 902 to 1,943 s each on 16 vCPUs (AMD EPYC, Intel Xeon)."]}